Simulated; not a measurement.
{"subject": "A step of wet etching: the Ge–Si bond of GeH₂(OH)–SiH₃, attacked in water by HF₂⁻, with 3 further water molecules", "context": "The cluster is a free molecule that stands for one site of SiGe, with no lattice to hold it. The etchant is met in buffered and dilute HF. Clusters and etchants are crossed systematically, so this needn't be a workable etch, and one step's rate isn't a film's etch rate.", "cluster_smiles": "[OH][GeH2:1][SiH3:2]", "etchant_smiles": "[F-:3].F", "numbered_atoms": "1 is the centre, 2 leaves it, and 3 or an atom like it attacks. Protons on N, O, S and halogens are free to move, so the names are of the starting forms.", "total_charge": -1, "method": {"search": "A learned potential (OrbMol-v2), with a correction for the solvent that we fitted to DFT, searched at random for the complexes, intermediates and saddles, with protons passing directly or by way of the other molecules. It kept only paths on which the named etchant breaks the named bond, though a water may bind the centre too, and which leave the cluster's other bonds whole. So an attack by another of the molecules, on another bond or on a capping group may be faster. Most of that search ran on a quicker network that we taught to copy the potential, which then refined the lowest. All structures are closed shells, so no path by way of radicals, or of the solid's own electrons and holes, was searched.", "structures_and_vibrations": "B3LYP-D4 in PySCF, in a C-PCM continuum of water with SMD's radii (but at least 2 Å for metals), then converged the lowest candidates, followed each saddle downhill to both its ends by relaxations in short steps, and gave the vibrations, by differences of its forces. Its basis is def2-SVP on H to F, and def2-TZVP on heavier atoms without the main groups' f functions, with diffuse functions on N, chalcogens and halogens. Every structure, vibration and energy here is from DFT or beyond. ", "energies": "Final energies are single points by PySCF, in the def2-TZVPD basis with density fitting, in SMD's continuum of water at 25 °C, with SMD18's radii for Br and I and at least 2 Å for each metal. Elements past Kr have def2's scalar-relativistic core potentials, and there is no other relativity, no spin–orbit coupling and no counterpoise correction. The second continuum is C-PCM, with 1.2 times the van der Waals radii (1.32 Å for H, and at least 2.4 Å for metals) and no surface tensions. The values in a vacuum are on the same structures. There most ions with two or more negative charges don't bind their last electrons, which only the basis holds in. CCSD(T) is a composite estimate of its basis limit in a vacuum, with ωB97M-V's solvation energy added: Hartree–Fock in quadruple zeta, MP2's correlation extrapolated from triple and quadruple zeta (both by PySCF), and Psi4's DLPNO-CCSD(T) less its local MP2 in triple zeta, with its normal cut-offs, but for a tight one on pairs and looser ones on triples. The bases are jun-cc-pV(n+d)Z for H, B to F and Al to Cl, cc-pwCVnZ for the d block, and aug-cc-pwCVnZ less its highest diffuse shell for the heavier p block, with core potentials from Cu on. The d block's outer cores and the heavier p block's d shells are correlated, and other cores are frozen. On 14 small reactions of ours, the local approximation was 0.014 eV (0.6% of their mean size) from canonical CCSD(T) on average, and at most 0.04 eV (3%), and bound every complex a little too weakly.", "charges_and_bond_orders": "Charges, Wiberg's bond orders (both in intrinsic atomic orbitals) and frontier levels are ωB97M-V's in SMD. Atoms are numbered by their lines in that point's own structure, and angles are in degrees.", "free_energies": "A free energy adds to each method's energy the zero-point and thermal terms of a rigid rotor and harmonic oscillator, with Grimme's free-rotor entropy for soft modes, at 1 mol/L. Each state is the lowest arrangement that was found for it, with no symmetry number or entropy of conformers, so values are for one bond. Changes of conformer and of hydrogen bonds, the moves of protons away from an intermediate's centre or within the reactants' and products' complexes, and a metal's uptake of water are all taken to be fast.", "barriers_and_rates": "The barrier is the largest rise in free energy along the path, from the separate reactants, their complex, or any intermediate that is reached before that rise's top. B3LYP-D4, with estimated thermal terms, judges which minima off the path are so reached. But where such a minimum seemed deep enough to raise the barrier, and its way in lay within about 30 kJ/mol of that top, ωB97M-V at 25 °C settles it for all methods. Every method's barrier is along the path that is lowest by ωB97M-V, which needn't be its own lowest. Rates are Eyring's, with no tunnelling or recrossing. The continuum is that of pure water at 25 °C at every temperature, which is a rough stand-in for a hot or concentrated bath, and its own entropy is counted in the energy. Bringing molecules together costs a gas's entropy here, so a barrier from the separate reactants probably grows too fast with temperature, by roughly 15 kJ/mol in 100 K, and these rates give no reliable activation energy."}, "known_errors": "These calculations missed their check against measurements, in every method. On 31 measured rates of molecules in water, ωB97M-V's barriers are 13 kJ/mol (17%) off on average, which is over a hundredfold in rate. It orders 49 of 53 clearly different pairs of molecules' rates rightly, but its differences are about as far off as the measured ones are large. Against 19 etch rates of Si, Ge and their compounds, each taken as one site's barrier, it's 27 kJ/mol (30%) off, and orders only 16 of 21 clear pairs rightly, so it doesn't predict selectivities. Its 22 activation energies are 30 kJ/mol (51%) too low on average. No molecule tested an oxidation, fluoride's attack on Si, or any bond of Si or Ge but Si–O, and nothing tested HfO₂, ZrO₂, a low-k film or any III–V compound but AlN. For bonds of Ge, ωB97M-V rightly makes SiGe slower than Si in TMAH, but with a barrier 40 kJ/mol (46%) too high. That of Ge in H₂O₂ is 57 (83%) too high, which wrongly makes it slower than Si there, though it really etches far faster. In our own tests, three new searches in place of the one, with an earlier and less thorough way of following them up, moved 102 barriers by 4 kJ/mol (6%) on average, 13 of them by over 10, and by at most 26. Converging and vibrating the structures again in a triple-zeta basis on every atom moved 21 smaller cases' barriers by 1.2 kJ/mol (1.4%) on average, and by at most 4. The forces leave out the grid's response. Adding it, on a finer grid, moved 34 structures' free energies by 0.3 kJ/mol on average (0.4% of a typical barrier), and by at most 3.", "separate_reactants": {"about": "The zero of every level is the cluster alone at 1 mol/L, and the etchant together with its waters at 1 mol/L, each in the continuum. The etchant's waters are arranged as in a further search, for forms with fewer hydrogen bonds, whose softer vibrations lower the free energy. ", "cluster": {"centre": "Ge2", "centre's_charge": 0.67, "centre's_neighbours": [{"atoms": "Ge2–Si3", "group": "SiH₃, which leaves", "length_ang": 2.39, "bond_order": 0.98, "charge": 0.43}, {"atoms": "Ge2–O1", "group": "OH", "length_ang": 1.836, "bond_order": 0.74, "charge": -0.9, "hydrogen_bonds_accepted": 0, "angle_from_the_leaving_atom": 104}, {"atoms": "Ge2–H5", "group": "H", "length_ang": 1.544, "bond_order": 0.93, "charge": -0.11, "angle_from_the_leaving_atom": 114}, {"atoms": "Ge2–H6", "group": "H", "length_ang": 1.544, "bond_order": 0.93, "charge": -0.11, "angle_from_the_leaving_atom": 114}], "highest_filled_eV": -10.157, "lowest_empty_eV": 1.017}, "etchant_with_its_waters": {"molecules": "HF₂⁻ + 3 H₂O", "highest_filled_eV": -11.33, "imaginary_modes_counted_as_real_per_cm": ["52i"]}}, "mechanism": "direct: no adduct of the new group was found to lie on the path", "lowest_path_found": [{"point": "the reactants' complex", "molecules": "GeSiH₆O + HF₂⁻ + 3 H₂O", "free_energy_at_25_C_kJ_per_mol": {"ωB97M-V": 34.6, "PBE0-D3(BJ)": 28.1, "r²SCAN-D4": 23.0, "LC-ωPBE-D3(BJ)": 37.4, "CCSD(T)": 40.4, "ωB97M-V in C-PCM": 27.4}, "energy_without_thermal_terms_by_ωB97M-V_kJ_per_mol": -36.2, "centre": "Ge2", "centre's_charge": 0.66, "centre's_neighbours": [{"atoms": "Ge2–Si3", "group": "SiH₃, which leaves", "length_ang": 2.397, "bond_order": 0.97, "charge": 0.4}, {"atoms": "Ge2–O1", "group": "OH", "length_ang": 1.828, "bond_order": 0.74, "charge": -0.87, "hydrogen_bonds_accepted": 1, "angle_from_the_leaving_atom": 110}, {"atoms": "Ge2–H10", "group": "H", "length_ang": 1.54, "bond_order": 0.95, "charge": -0.1, "angle_from_the_leaving_atom": 113}, {"atoms": "Ge2–H11", "group": "H", "length_ang": 1.544, "bond_order": 0.94, "charge": -0.1, "angle_from_the_leaving_atom": 113}], "imaginary_modes_counted_as_real_per_cm": ["4i"]}, {"point": "saddle 1", "what": "Between the two ends of its descents, Ge2–F4 forms and Ge2–Si3 breaks.", "unstable_mode_per_cm": "59i", "that_mode_mostly_changes": ["Ge2–Si3"], "free_energy_at_25_C_kJ_per_mol": {"ωB97M-V": 154.6, "PBE0-D3(BJ)": 149.6, "r²SCAN-D4": 144.4, "LC-ωPBE-D3(BJ)": 170.9, "CCSD(T)": 172.7, "ωB97M-V in C-PCM": 148.8}, "energy_without_thermal_terms_by_ωB97M-V_kJ_per_mol": 87.1, "centre": "Ge2", "centre's_charge": 1.18, "centre's_neighbours": [{"atoms": "Ge2–Si3", "group": "SiH₃, which leaves", "length_ang": 3.34, "bond_order": 0.18, "charge": -0.26}, {"atoms": "Ge2–O1", "group": "OH", "length_ang": 1.797, "bond_order": 0.77, "charge": -0.85, "hydrogen_bonds_accepted": 1, "angle_from_the_leaving_atom": 92}, {"atoms": "Ge2–F4", "group": "F", "length_ang": 1.831, "bond_order": 0.54, "charge": -0.63, "hydrogen_bonds_accepted": 0, "angle_from_the_leaving_atom": 163}, {"atoms": "Ge2–H10", "group": "H", "length_ang": 1.521, "bond_order": 0.91, "charge": -0.09, "angle_from_the_leaving_atom": 64}, {"atoms": "Ge2–H11", "group": "H", "length_ang": 1.522, "bond_order": 0.91, "charge": -0.1, "angle_from_the_leaving_atom": 85}]}, {"point": "intermediate 1", "what": "an intermediate with the bond broken and a new group on the centre", "molecules": "GeH₃OF + SiH₃⁻ + HF + 3 H₂O", "free_energy_at_25_C_kJ_per_mol": {"ωB97M-V": 147.4, "PBE0-D3(BJ)": 144.2, "r²SCAN-D4": 136.8, "LC-ωPBE-D3(BJ)": 165.2, "CCSD(T)": 162.6, "ωB97M-V in C-PCM": 145.4}, "energy_without_thermal_terms_by_ωB97M-V_kJ_per_mol": 84.5, "centre": "Ge2", "centre's_charge": 1.24, "centre's_neighbours": [{"atoms": "Ge2–Si3", "group": "SiH₃, which leaves", "length_ang": 4.33, "bond_order": 0, "charge": -0.28}, {"atoms": "Ge2–O1", "group": "OH", "length_ang": 1.787, "bond_order": 0.8, "charge": -0.85, "hydrogen_bonds_accepted": 1, "angle_from_the_leaving_atom": 86}, {"atoms": "Ge2–F4", "group": "F", "length_ang": 1.809, "bond_order": 0.57, "charge": -0.58, "hydrogen_bonds_accepted": 1, "angle_from_the_leaving_atom": 73}, {"atoms": "Ge2–H10", "group": "H", "length_ang": 1.522, "bond_order": 0.93, "charge": -0.08, "angle_from_the_leaving_atom": 46}, {"atoms": "Ge2–H11", "group": "H", "length_ang": 1.527, "bond_order": 0.92, "charge": -0.09, "angle_from_the_leaving_atom": 162}]}, {"point": "saddle 2", "what": "Between the two ends of its descents, H15 moves from F5 to O8 and H21 moves from O8 to Si3.", "unstable_mode_per_cm": "619i", "that_mode_mostly_changes": ["Si3–H21", "O8–H21"], "free_energy_at_25_C_kJ_per_mol": {"ωB97M-V": 153.5, "PBE0-D3(BJ)": 145.3, "r²SCAN-D4": 135.7, "LC-ωPBE-D3(BJ)": 164.1, "CCSD(T)": 172.5, "ωB97M-V in C-PCM": 148.8}, "energy_without_thermal_terms_by_ωB97M-V_kJ_per_mol": 93.7, "centre": "Ge2", "centre's_charge": 1.23, "centre's_neighbours": [{"atoms": "Ge2–Si3", "group": "SiH₃, which leaves", "length_ang": 3.868, "bond_order": 0, "charge": -0.13}, {"atoms": "Ge2–O1", "group": "OH", "length_ang": 1.791, "bond_order": 0.79, "charge": -0.86, "hydrogen_bonds_accepted": 1, "angle_from_the_leaving_atom": 87}, {"atoms": "Ge2–F4", "group": "F", "length_ang": 1.8, "bond_order": 0.59, "charge": -0.6, "hydrogen_bonds_accepted": 0, "angle_from_the_leaving_atom": 167}, {"atoms": "Ge2–H10", "group": "H", "length_ang": 1.526, "bond_order": 0.91, "charge": -0.1, "angle_from_the_leaving_atom": 65}, {"atoms": "Ge2–H11", "group": "H", "length_ang": 1.523, "bond_order": 0.92, "charge": -0.09, "angle_from_the_leaving_atom": 78}], "other_changing_bonds": [{"atoms": "Si3–H21", "length_ang": 1.985, "bond_order": 0.41}, {"atoms": "F5–H15", "length_ang": 1.303, "bond_order": 0.28}, {"atoms": "O8–H15", "length_ang": 1.089, "bond_order": 0.56}, {"atoms": "O8–H21", "length_ang": 1.134, "bond_order": 0.5}]}, {"point": "the products' complex", "molecules": "GeH₃OF₂⁻ + SiH₄ + 3 H₂O", "free_energy_at_25_C_kJ_per_mol": {"ωB97M-V": -7.6, "PBE0-D3(BJ)": 15.2, "r²SCAN-D4": -5.2, "LC-ωPBE-D3(BJ)": 8.5, "CCSD(T)": 10.5, "ωB97M-V in C-PCM": -11.3}, "energy_without_thermal_terms_by_ωB97M-V_kJ_per_mol": -74.8, "centre": "Ge2", "centre's_charge": 1.23, "centre's_neighbours": [{"atoms": "Ge2–Si3", "group": "SiH₄, which leaves", "length_ang": 4.178, "bond_order": 0, "charge": 0.57}, {"atoms": "Ge2–O1", "group": "OH", "length_ang": 1.819, "bond_order": 0.71, "charge": -0.85, "hydrogen_bonds_accepted": 1}, {"atoms": "Ge2–F4", "group": "F", "length_ang": 1.941, "bond_order": 0.4, "charge": -0.65, "hydrogen_bonds_accepted": 1}, {"atoms": "Ge2–F5", "group": "F", "length_ang": 1.965, "bond_order": 0.39, "charge": -0.66, "hydrogen_bonds_accepted": 1}, {"atoms": "Ge2–H10", "group": "H", "length_ang": 1.53, "bond_order": 0.9, "charge": -0.13}, {"atoms": "Ge2–H11", "group": "H", "length_ang": 1.53, "bond_order": 0.89, "charge": -0.14}]}], "barrier": {"at_25_C_kJ_per_mol": {"ωB97M-V": 154.6, "PBE0-D3(BJ)": 149.6, "r²SCAN-D4": 144.4, "LC-ωPBE-D3(BJ)": 170.9, "CCSD(T)": 172.7, "ωB97M-V in C-PCM": 148.8}, "range_over_the_methods_kJ_per_mol": 28.3, "that_range_as_percent_of_ωB97M-V's_barrier": 18, "by_ωB97M-V_it_runs": "from the separate reactants to saddle 1", "its_parts_by_ωB97M-V_kJ_per_mol": {"energy_in_a_vacuum": 16.8, "the_continuum": 70.3, "zero_point_energy": 6.8, "thermal_enthalpy": -6.0, "minus_T_times_entropy": 66.7}, "the_same_rise_by_the_structures'_B3LYP-D4_kJ_per_mol": 169.8}, "rates": [{"celsius": 25, "barrier_by_ωB97M-V_kJ_per_mol": 154.6, "log10_of_the_rate_per_second_with_1_mol_per_L_of_etchant": {"ωB97M-V": -14.3, "PBE0-D3(BJ)": -13.4, "r²SCAN-D4": -12.5, "LC-ωPBE-D3(BJ)": -17.2, "CCSD(T)": -17.5, "ωB97M-V in C-PCM": -13.3}, "log10_of_the_dilute_rate_constant_from_the_separate_reactants_by_ωB97M-V_L_per_mol_s": -14.3}, {"celsius": 80, "barrier_by_ωB97M-V_kJ_per_mol": 166.3, "log10_of_the_rate_per_second_with_1_mol_per_L_of_etchant": {"ωB97M-V": -11.7, "PBE0-D3(BJ)": -11.0, "r²SCAN-D4": -10.2, "LC-ωPBE-D3(BJ)": -14.2, "CCSD(T)": -14.4, "ωB97M-V in C-PCM": -10.9}}], "another_path": {"mechanism": "associative: the centre takes a new group, and the bond breaks afterwards", "points": ["the reactants' complex", {"point": "saddle 3", "what": "Between the two ends of its descents, Ge2–F4 forms.", "unstable_mode_per_cm": "34i", "that_mode_mostly_changes": ["Ge2–F4"], "free_energy_at_25_C_kJ_per_mol": {"ωB97M-V": 55.3, "PBE0-D3(BJ)": 55.7, "r²SCAN-D4": 52.8, "LC-ωPBE-D3(BJ)": 55.6, "CCSD(T)": 60.2, "ωB97M-V in C-PCM": 61.3}, "energy_without_thermal_terms_by_ωB97M-V_kJ_per_mol": -6.2, "centre": "Ge2", "centre's_charge": 0.65, "centre's_neighbours": [{"atoms": "Ge2–Si3", "group": "SiH₃, which leaves", "length_ang": 2.391, "bond_order": 0.97, "charge": 0.43}, {"atoms": "Ge2–O1", "group": "OH", "length_ang": 1.873, "bond_order": 0.66, "charge": -0.8, "hydrogen_bonds_accepted": 1, "angle_from_the_leaving_atom": 106}, {"atoms": "Ge2–F4", "group": "F", "length_ang": 3.353, "bond_order": 0, "charge": -0.68, "hydrogen_bonds_accepted": 3, "angle_from_the_leaving_atom": 61}, {"atoms": "Ge2–H10", "group": "H", "length_ang": 1.532, "bond_order": 0.95, "charge": -0.08, "angle_from_the_leaving_atom": 118}, {"atoms": "Ge2–H11", "group": "H", "length_ang": 1.541, "bond_order": 0.94, "charge": -0.09, "angle_from_the_leaving_atom": 114}]}, {"point": "intermediate 2", "what": "an adduct", "molecules": "GeSiH₆OF⁻ + HF + 3 H₂O", "free_energy_at_25_C_kJ_per_mol": {"ωB97M-V": 43.7, "PBE0-D3(BJ)": 44.3, "r²SCAN-D4": 37.0, "LC-ωPBE-D3(BJ)": 48.1, "CCSD(T)": 56.6, "ωB97M-V in C-PCM": 37.4}, "energy_without_thermal_terms_by_ωB97M-V_kJ_per_mol": -20.9, "centre": "Ge2", "centre's_charge": 0.67, "centre's_neighbours": [{"atoms": "Ge2–Si3", "group": "SiH₃, which leaves", "length_ang": 2.387, "bond_order": 0.97, "charge": 0.41}, {"atoms": "Ge2–O1", "group": "OH", "length_ang": 2.003, "bond_order": 0.47, "charge": -0.82, "hydrogen_bonds_accepted": 1, "angle_from_the_leaving_atom": 99}, {"atoms": "Ge2–F4", "group": "F", "length_ang": 2.139, "bond_order": 0.27, "charge": -0.65, "hydrogen_bonds_accepted": 2, "angle_from_the_leaving_atom": 85}, {"atoms": "Ge2–H10", "group": "H", "length_ang": 1.533, "bond_order": 0.94, "charge": -0.1, "angle_from_the_leaving_atom": 121}, {"atoms": "Ge2–H11", "group": "H", "length_ang": 1.535, "bond_order": 0.94, "charge": -0.1, "angle_from_the_leaving_atom": 120}]}, {"point": "saddle 4", "what": "Between the two ends of its descents, Ge2–Si3 breaks.", "unstable_mode_per_cm": "39i", "that_mode_mostly_changes": ["Ge2–Si3"], "free_energy_at_25_C_kJ_per_mol": {"ωB97M-V": 156.8, "PBE0-D3(BJ)": 152.9, "r²SCAN-D4": 150.0, "LC-ωPBE-D3(BJ)": 172.0, "CCSD(T)": 169.5, "ωB97M-V in C-PCM": 148.6}, "energy_without_thermal_terms_by_ωB97M-V_kJ_per_mol": 94.5, "centre": "Ge2", "centre's_charge": 1.24, "centre's_neighbours": [{"atoms": "Ge2–Si3", "group": "SiH₃, which leaves", "length_ang": 3.748, "bond_order": 0.06, "charge": -0.29}, {"atoms": "Ge2–O1", "group": "OH", "length_ang": 1.805, "bond_order": 0.73, "charge": -0.85, "hydrogen_bonds_accepted": 1, "angle_from_the_leaving_atom": 64}, {"atoms": "Ge2–F4", "group": "F", "length_ang": 1.793, "bond_order": 0.6, "charge": -0.6, "hydrogen_bonds_accepted": 0, "angle_from_the_leaving_atom": 162}, {"atoms": "Ge2–H10", "group": "H", "length_ang": 1.526, "bond_order": 0.9, "charge": -0.1, "angle_from_the_leaving_atom": 85}, {"atoms": "Ge2–H11", "group": "H", "length_ang": 1.528, "bond_order": 0.91, "charge": -0.1, "angle_from_the_leaving_atom": 82}], "other_imaginary_modes_counted_as_real_per_cm": ["52i"]}, "intermediate 1", "saddle 2", "the products' complex"], "barrier_at_25_C_kJ_per_mol": {"ωB97M-V": 156.8, "PBE0-D3(BJ)": 152.9, "r²SCAN-D4": 150.0, "LC-ωPBE-D3(BJ)": 172.0, "CCSD(T)": 172.5, "ωB97M-V in C-PCM": 148.8}}, "other_minima": [{"point": "intermediate 3", "what": "an adduct", "molecules": "GeSiH₇OF + F⁻ + 3 H₂O", "free_energy_at_25_C_kJ_per_mol": {"ωB97M-V": 32.8, "PBE0-D3(BJ)": 35.9, "r²SCAN-D4": 28.7, "LC-ωPBE-D3(BJ)": 39.0, "CCSD(T)": 46.7, "ωB97M-V in C-PCM": 29.5}, "energy_without_thermal_terms_by_ωB97M-V_kJ_per_mol": -45.2, "centre": "Ge2", "centre's_charge": 0.69, "centre's_neighbours": [{"atoms": "Ge2–Si3", "group": "SiH₃, which leaves", "length_ang": 2.39, "bond_order": 0.98, "charge": 0.41}, {"atoms": "Ge2–O1", "group": "OH₂", "length_ang": 2.328, "bond_order": 0.25, "charge": -0.77, "hydrogen_bonds_accepted": 0, "angle_from_the_leaving_atom": 91}, {"atoms": "Ge2–F4", "group": "F", "length_ang": 1.902, "bond_order": 0.45, "charge": -0.68, "hydrogen_bonds_accepted": 0, "angle_from_the_leaving_atom": 94}, {"atoms": "Ge2–H10", "group": "H", "length_ang": 1.535, "bond_order": 0.94, "charge": -0.1, "angle_from_the_leaving_atom": 121}, {"atoms": "Ge2–H11", "group": "H", "length_ang": 1.534, "bond_order": 0.94, "charge": -0.1, "angle_from_the_leaving_atom": 120}]}], "net_reaction": {"about": "That bond's reaction with the neutral reagent, between separate molecules in the continuum with no explicit water, each at 1 mol/L but for water, which is pure. Against eight measured equilibria, ωB97M-V's net reactions are 28 kJ/mol (109%) too favourable for the four in which HF replaces a borate's OH, and 6 (47%) off on average for the rest. Against the NBS tables (Wagman et al., J. Phys. Chem. Ref. Data 11, Suppl. 2, 1982), ωB97M-V in SMD hydrates a lone HF 14 kJ/mol (43%) too weakly, and a water 4 kJ/mol (16%) too strongly, which by itself makes the side with HF too high.", "smiles": "F + [OH][GeH2][SiH3] >> [OH][GeH2][F] + [SiH4]", "free_energy_at_25_C_kJ_per_mol": {"ωB97M-V": -67.6, "PBE0-D3(BJ)": -51.2, "r²SCAN-D4": -65.3, "LC-ωPBE-D3(BJ)": -59.5, "CCSD(T)": -58.4, "ωB97M-V in C-PCM": -63.5}, "energy_without_thermal_terms_by_ωB97M-V_kJ_per_mol": -61.8}, "other_saddles_or_held_points": {"about": "These are the structures' own B3LYP-D4 energies, with no thermal terms, above the reactants' complex. None is on the paths above.", "list": [{"between": ["the reactants' complex", "intermediate 3"], "is_a_saddle": false, "energy_kJ_per_mol": 41.1, "changing_bonds_ang": ["Ge–F 3.37"]}, {"between": ["the products' complex", "an intermediate with the bond broken and a new group on the centre"], "is_a_saddle": true, "energy_kJ_per_mol": 139.7, "changing_bonds_ang": ["Si–H 2.00", "O–H 1.12"]}, {"between": ["intermediate 1", "an intermediate with the bond broken and a new group on the centre"], "is_a_saddle": false, "energy_kJ_per_mol": 141.4, "changing_bonds_ang": ["Ge–O 3.46"]}, {"between": ["the reactants' complex", "the products' complex"], "is_a_saddle": true, "energy_kJ_per_mol": 143.5, "changing_bonds_ang": ["Ge–Si 3.07", "Ge–F 1.86", "Si–H 2.28", "F–H 1.29", "O–H 1.09"]}]}, "starts_in_the_search": 8352, "series": ["Ge–SiH₃, with H or OH on the centre, in which what changes is the number of OH groups on the centre", "MH₂(OH)–M′H₃, in which what changes is the elements M and M′", "GeH₂(OH)–SiH₃ with each etchant"], "structures_ang": {"the separate cluster": ["O 0.934 -1.454 -1.025", "Ge 0.444 0.295 -0.756", "Si -0.856 0.219 1.249", "H 1.469 -1.551 -1.828", "H -0.347 0.748 -2.002", "H 1.740 1.126 -0.638", "H -2.026 -0.675 1.054", "H -1.332 1.587 1.578", "H -0.026 -0.295 2.367"], "the reactants' complex": ["O 1.483 0.473 0.746", "Ge 0.830 0.371 2.451", "Si -1.219 -0.872 2.471", "F -1.695 -1.391 -1.332", "F -2.236 0.825 -1.202", "O 0.160 2.037 -1.082", "O 1.530 0.445 -2.946", "O 0.987 -1.521 -1.092", "H 0.973 1.107 0.179", "H 1.965 -0.339 3.211", "H 0.666 1.818 2.965", "H -1.010 -2.202 1.845", "H -1.652 -1.064 3.880", "H -2.280 -0.140 1.737", "H -1.976 -0.288 -1.264", "H -0.745 1.647 -1.110", "H 0.631 1.592 -1.823", "H 1.043 0.266 -3.765", "H 1.357 -0.341 -2.367", "H 1.186 -0.898 -0.352", "H 0.003 -1.525 -1.150"], "saddle 1": ["O 0.385 -1.866 0.237", "Ge -0.326 -1.772 -1.411", "Si 0.737 1.364 -1.849", "F -0.708 -3.544 -1.675", "F -1.249 -1.626 2.419", "O 1.915 0.090 1.388", "O -1.848 1.463 0.269", "O -0.536 0.643 2.455", "H -0.290 -1.886 0.953", "H 0.789 -1.572 -2.426", "H -1.726 -1.177 -1.468", "H 0.822 2.888 -1.861", "H 2.161 1.101 -1.360", "H 0.986 1.130 -3.332", "H -0.947 -0.607 2.475", "H 2.175 0.694 0.673", "H 1.468 -0.653 0.912", "H -1.145 1.294 -0.423", "H -2.029 2.414 0.204", "H -1.038 1.042 1.688", "H 0.402 0.581 2.133"], "intermediate 1": ["O 0.025 -1.690 0.476", "Ge 1.729 -1.153 0.439", "Si 0.313 2.417 2.438", "F 1.740 0.182 -0.781", "F -2.312 1.186 -1.205", "O -0.336 0.076 -2.707", "O -0.771 -2.522 -1.959", "O -1.719 0.349 0.924", "H -0.256 -2.105 -0.388", "H 2.046 -0.490 1.771", "H 2.649 -2.207 -0.174", "H 1.016 1.915 3.699", "H 1.575 2.793 1.664", "H -0.015 3.818 2.954", "H -2.039 0.810 -0.219", "H -1.072 0.523 -2.232", "H 0.437 0.210 -2.126", "H -0.139 -3.100 -2.414", "H -0.626 -1.621 -2.349", "H -1.116 -0.428 0.778", "H -1.130 1.037 1.412"], "saddle 2": ["O 0.032 -1.929 0.592", "Ge 1.612 -1.462 1.295", "Si 0.432 2.213 1.039", "F 2.516 -3.018 1.342", "F -2.987 0.458 -0.868", "O -0.822 0.879 -2.259", "O 0.060 -1.686 -2.075", "O -1.770 0.011 1.141", "H 0.054 -1.888 -0.407", "H 2.426 -0.581 0.352", "H 1.395 -1.086 2.755", "H 1.798 2.022 1.667", "H 0.865 2.510 -0.390", "H 0.129 3.625 1.499", "H -2.347 0.197 0.237", "H -1.677 0.762 -1.758", "H -0.269 1.423 -1.674", "H 0.960 -1.744 -2.430", "H -0.208 -0.736 -2.194", "H -1.214 -0.798 0.967", "H -0.984 0.827 1.168"], "the products' complex": ["O -1.199 -0.391 -0.153", "Ge -0.273 -1.952 -0.028", "Si 1.496 1.652 1.128", "F 0.046 -1.837 -1.940", "F -0.627 -2.026 1.903", "O -1.951 0.154 2.597", "O 1.371 0.184 -3.047", "O -0.935 1.569 -2.083", "H -1.496 -0.720 2.544", "H -1.072 -3.242 -0.226", "H 1.228 -1.848 0.249", "H 1.912 1.131 -0.196", "H 1.262 0.524 2.059", "H 2.577 2.514 1.671", "H 2.070 0.437 -2.425", "H -2.882 -0.057 2.763", "H -1.076 0.900 -1.373", "H -0.121 1.244 -2.520", "H -1.528 -0.089 0.718", "H 0.259 2.456 0.989", "H 0.938 -0.601 -2.631"], "saddle 3": ["O -1.742 -2.265 1.364", "Ge -0.237 -1.533 0.523", "Si -1.057 -0.071 -1.182", "F 1.483 1.258 -0.180", "F -3.071 -0.877 2.869", "O 0.343 2.044 2.011", "O 2.935 -0.795 -0.776", "O 1.331 2.984 -2.104", "H -2.319 -2.745 0.747", "H 0.469 -0.919 1.735", "H 0.525 -2.763 -0.005", "H -1.433 1.253 -0.638", "H -0.091 0.054 -2.298", "H -2.290 -0.719 -1.712", "H -2.532 -1.442 2.239", "H -0.064 1.249 2.385", "H 0.778 1.725 1.172", "H 2.413 -1.302 -1.414", "H 2.369 -0.001 -0.558", "H 0.815 2.559 -2.804", "H 1.375 2.305 -1.374"], "intermediate 2": ["O 2.581 -2.309 0.921", "Ge 1.704 -0.697 0.117", "Si -0.466 -1.616 -0.262", "F 0.861 1.106 -0.670", "F 1.728 -3.058 2.997", "O -0.970 1.525 -2.598", "O -0.761 2.265 1.038", "O -2.916 2.307 -0.667", "H 2.612 -3.055 0.302", "H 1.995 0.117 1.383", "H 2.717 -0.598 -1.032", "H -0.554 -3.013 0.241", "H -0.765 -1.623 -1.717", "H -1.494 -0.798 0.430", "H 2.108 -2.730 2.047", "H -0.254 1.344 -1.946", "H -1.719 1.813 -2.035", "H -0.114 1.821 0.429", "H -0.889 1.639 1.765", "H -3.207 3.227 -0.757", "H -2.196 2.332 0.013"], "saddle 4": ["O -0.107 -1.515 -0.474", "Ge -1.641 -0.649 -0.868", "Si -0.924 -1.195 2.771", "F -1.520 -0.709 -2.655", "F -0.185 2.730 -2.589", "O 1.539 1.817 -1.157", "O 0.636 1.522 1.385", "O 2.115 -0.748 -1.850", "H 0.004 -1.422 0.510", "H -1.607 0.835 -0.513", "H -2.871 -1.488 -0.525", "H -0.649 -2.613 3.250", "H -0.732 -0.481 4.101", "H -2.446 -1.264 2.788", "H 0.528 2.333 -1.980", "H 1.794 0.909 -1.467", "H 1.209 1.691 -0.228", "H 1.316 -1.102 -1.383", "H 1.336 1.656 2.044", "H 0.235 0.646 1.625", "H 1.969 -0.949 -2.787"], "intermediate 3": ["O 0.041 -0.647 -1.483", "Ge 1.622 -1.604 -0.069", "Si 0.446 -0.782 1.842", "F 2.985 -2.454 0.951", "F 0.014 1.915 -1.285", "O 2.037 2.225 0.329", "O -2.383 1.799 -0.336", "O -2.556 -0.928 -0.561", "H 0.063 0.356 -1.435", "H 2.572 -0.693 -0.858", "H 1.159 -2.886 -0.772", "H -0.507 0.302 1.511", "H -0.304 -1.908 2.460", "H 1.433 -0.282 2.834", "H -0.881 -0.877 -1.217", "H 1.263 2.106 -0.288", "H 2.612 1.469 0.141", "H -3.225 -1.136 -1.231", "H -2.349 2.068 0.594", "H -2.597 0.057 -0.453", "H -1.445 1.899 -0.673"]}, "run_times": ["search by a learned potential (OrbMol-v2) plus a model of solvation, 2 runs (12 to 21 atoms): 333 to 1,207 s each on 16 vCPUs (AMD EPYC).", "convergence of saddles, with the descents to their ends, by B3LYP-D4 in C-PCM water, in PySCF, 9 runs (21 atoms): 148 to 1,244 s each on 8 vCPUs (AMD EPYC, Intel Xeon).", "relaxation of the lowest candidates by B3LYP-D4 in C-PCM water, in PySCF, 6 runs (21 atoms): 34 to 596 s each on 8 vCPUs (AMD EPYC, Intel Xeon).", "vibrations by B3LYP-D4 in C-PCM water, in PySCF, 9 runs (21 atoms): 349 to 443 s each on 16 vCPUs (AMD EPYC, Intel Xeon).", "search by a learned potential (OrbMol-v2) plus a model of solvation, 4 runs (2 to 9 atoms): 11 to 30 s each on 4 vCPUs (AMD EPYC).", "relaxation of the lowest candidates by B3LYP-D4 in C-PCM water, in PySCF, 5 runs (2 to 12 atoms): 12 to 105 s each on 4 vCPUs (AMD EPYC).", "vibrations by B3LYP-D4 in C-PCM water, in PySCF, 5 runs (2 to 12 atoms): 7 to 189 s each on 4 vCPUs (AMD EPYC).", "def2-TZVPD single points in PySCF, in four functionals in SMD water, and in ωB97M-V also in C-PCM and a vacuum, 14 runs (2 to 21 atoms): 11 to 589 s each on 4 vCPUs (AMD EPYC, Intel Xeon)."]}